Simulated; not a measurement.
{"formula": "C16H10AgClN2O4", "space_group": "Pc", "property": "surface energy and band edges", "of": {"face": "(1 0 -2)", "terminations": ["H, with H at 0.50 Å and C at 0.61 Å beneath it as cut", "2 O, with AgHCl at 0.76 Å beneath it as cut"]}, "method": {"name": "r²SCAN+rVV10 on a slab, with HSE06 for the band edges that are marked so", "program": "dft", "known_error": "In our tests on ten faces, ionisation energies were on average 0.4 eV off in HSE06 and 0.8 in r²SCAN, and up to 1.1 and 1.7 too low (MgO), and seven faces' affinities 0.3 and 0.4 eV off on average, and up to 0.9 and 1.2; the surface energy is untested."}, "notes": ["Layers, chains or molecules can stay where the learned potential left them, with forces under the limit, so the outer atoms' moves are unsure.", "The cut breaks 1.9 Ag–N (2.23 Å) bonds per nm², for the two new faces together.", "The slab's two sides differ, so its energy and stress are their means, and any pair of numbers is in the order of the terminations.", "The slab is bare and stoichiometric. A learned potential (PET-OMat) chose its cut and starting positions, from which r²SCAN+rVV10 relaxed it, with its middle held. A reconstruction may have been missed.", "The remaining notes are on the crystal's structure and ground state.", "r²SCAN+rVV10 puts Cu's and Ag's filled d levels too high, so such a compound's gap is typically 0.6 to 1.1 eV too narrow, and can close."], "caution": "The crystal's structure or ground state is in some doubt; see the notes after the results.", "structure": {"cell": {"a": 10.566, "b": 5.348, "c": 13.404, "beta": 114.4}, "sites": [["Ag", "2a", -0.0028, 0.2005, -0.004], ["C", "2a", 0.083, 0.1431, 0.2394], ["C", "2a", 0.0957, 0.0141, 0.3331], ["C", "2a", 0.4632, 0.0365, 0.885], ["C", "2a", 0.4906, 0.1494, 0.4627], ["C", "2a", 0.5528, 0.4587, 0.1302], ["C", "2a", 0.5645, 0.2139, 0.8942], ["C", "2a", 0.5822, 0.2785, 0.2103], ["C", "2a", 0.6215, 0.1685, 0.5514], ["C", "2a", 0.6503, 0.3564, 0.6367], ["C", "2a", 0.6942, 0.1968, 0.9796], ["C", "2a", 0.7122, 0.2739, 0.2991], ["C", "2a", 0.7261, -0.0033, 0.557], ["C", "2a", 0.7795, 0.3557, 0.7293], ["C", "2a", 0.8098, 0.454, 0.3081], ["C", "2a", 0.8611, 0.0099, 0.648], ["C", "2a", 0.8813, 0.1663, 0.7383], ["O", "2a", 0.0567, 0.3464, 0.5822], ["O", "2a", 0.2142, 0.4564, 0.5055], ["O", "2a", 0.238, 0.0663, 0.5968], ["O", "2a", 0.2907, 0.4434, 0.6989], ["N", "2a", 0.9665, 0.1327, 0.1484], ["N", "2a", 0.9961, 0.139, 0.8325], ["H", "2a", 0.1669, 0.258, 0.2382], ["H", "2a", 0.1866, 0.034, 0.4095], ["H", "2a", 0.3624, 0.0485, 0.8167], ["H", "2a", 0.4091, 0.2802, 0.4554], ["H", "2a", 0.4526, 0.4534, 0.0614], ["H", "2a", 0.5044, 0.139, 0.2028], ["H", "2a", 0.5403, 0.3646, 0.8353], ["H", "2a", 0.737, 0.1279, 0.3603], ["H", "2a", 0.771, 0.3405, 0.9894], ["H", "2a", 0.9123, 0.443, 0.3749], ["Cl", "2a", 0.2015, 0.3289, 0.5966]], "relaxed_in": "r²SCAN+rVV10", "starting_structure": "a measured one from the Crystallography Open Database", "slab": {"atoms": 204, "thickness_A": 19.5, "surface_cell": {"a": 5.35, "b": 19.8, "gamma": 90.0}}}, "values": {"mean_surface_energy_J_per_m2": 0.23, "ionisation_energy_eV": [5.76, 7.04], "electron_affinity_eV": [3.68, 4.96], "ionisation_energy_hse06_eV": [6.21, 7.5], "electron_affinity_hse06_eV": [3.33, 4.62], "mean_tensile_surface_stress_averaged_over_directions_N_per_m": 0.1, "outer_atoms_move_out_from_slab_middle_A": [{"H": 0.27}, {"O": {"least": 0.16, "greatest": 0.27}}]}, "ground_state": {"method": "r²SCAN+rVV10", "program": "dft", "energy_above_hull_meV_per_atom": 489, "magnetic_order": "none"}, "notes_on_the_results": {"notes": ["The remaining notes are on the crystal's structure and ground state.", "The crystal's relaxation moved far from the starting structure.", "Its volume ends 6% smaller than in the measured structure from which it began. The calculation leaves out thermal and zero-point expansion."]}, "run_times": {"this_property": ["The learned potential PET-OMat, first guess at the structure, which DFT may not use (68 atoms): 32 s on 4 vCPUs (AMD EPYC).", "The learned potential PET-OMat, screening and relaxations of candidate slabs, 9 runs: from 11 s (at most 128 atoms) to 17 min (at most 200 atoms, 6 faces) on 16 vCPUs (AMD EPYC), summing to 47 min.", "r²SCAN+rVV10 single point, 23 runs: from 19 s (68 atoms, 16 k-points) to 17 min (204 atoms, 55 k-points, cell with vacuum) on 16 vCPUs (Intel Xeon), summing to 90 min.", "r²SCAN+rVV10 relaxation in a fixed cell, 4 runs (cell with vacuum): from 97 s (136 atoms, 3 k-points, 14 steps) to 8.8 min (204 atoms, 3 k-points, 20 steps) on 16 vCPUs (Intel Xeon), summing to 23 min.", "r²SCAN+rVV10 single point with band energies, 4 runs: from 9 s (68 atoms, 12 k-points, bands at 1 k-point) to 11 min (204 atoms, 4 k-points, bands at 14 k-points, cell with vacuum) on 16 vCPUs, summing to 16 min.", "HSE06 single point with band energies (68 atoms, 18 k-points, bands at 1 k-point): 2.0 min on 32 vCPUs (Intel Xeon).", "HSE06 single point, 2 runs (136 atoms, cell with vacuum): 3.0 min (2 k-points) and 4.1 min (3 k-points) on 16 vCPUs (Intel Xeon).", "Together these used 50 vCPU-hours.", "These runs were for 6 cuts of its faces together."]}}